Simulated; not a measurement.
{"material": "amorphous SiO₂/largely crystalline HfO₂ with an oxide layer of Sn, at 3.6×10¹⁴ cations/cm²", "family": "thinner and thicker dipole layers between amorphous silica and largely crystalline hafnia", "design": {"dopant": "Sn", "codopant": null, "share": 50, "cations": 4}, "added_cations_1e14_per_cm2": {"Sn": 3.63}, "method": "Learned potentials made this structure. NEP89 quenched the two films, and PET-MAD relaxed them, and then, with every mass set to 25 u, melted the middle of the stack at 5000 K, held it at 3200 K for 4.5 ps, cooled it to 1400 K in 9 ps and then to 100 K, and relaxed it. r²SCAN at 500 eV (PAW, Γ point, dipole correction) then relaxed it for up to 12 steps, towards 0.12 eV/Å. Atoms tagged 0 stayed where the potentials put them, and those tagged 2 moved as one body. The undoped stacks' and crystalline oxides' values were calculated beforehand in the DFT code, with the same PAW files. A threshold shift is the vacuum step of a blank, which is the same stack with a layer of HfO₂, less this stack's. The blank's layer has as many cations as this one. What HSE06 adds to the blank is taken from a blank with eight. No cell was tested for whether bonds still join the silica to the hafnia.", "check_against_measurements": "At this dose the method failed its check. With La, Al and Y, mean shifts from the blank were 0.165 V off, where predicting no shift gives 0.166, though the three came out in the measured order. From the stack with no layer, which wasn't the check's zero, they were 0.05 V off. The measured values were interpolated or scaled from other doses, and the other elements and quantities are unchecked at this one. No measured shift was compared for Sn.", "limits": "There is no silicon channel, gate metal or fixed charge, and the layer was put at the interface by hand. The potentials have no explicit long-range electrostatics. PET-MAD's energies favour large dipoles more than r²SCAN's do, so it probably exaggerates differences between layers. The slab's free faces can set its gap. The melt's height is fixed by an assumed volume for each oxide, which the added thickness mostly repeats.", "note": "This is one small glass. Its step scatters from glass to glass by 0.6 to 1.2 V, depending on the layer, so only the mean of many is a prediction. A state's shares are as the DFT code divides it among the atoms, and another division would give other shares.", "zero_of_the_shifts": "The blank only adds HfO₂ to HfO₂, which should shift nothing, yet its vacuum step lies 0.21 ± 0.05 V from that of the stack with no layer, for an unknown cause. So the zero of these shifts is unsure by about that much, and those from the blank were mostly more negative than the measured ones. This layer's mean shift is negative from the blank and positive from the stack with no layer, so the calculation doesn't show which way it moves a threshold.", "threshold_shift_of_all_cells_V": {"mean": -0.082, "standard_error": 0.066, "cells": 118, "mean_from_the_stack_with_no_layer": 0.111}, "left_out_of_the_mean_because": "the gap was under 0.2 eV", "r2SCAN": {"vacuum_step_hafnia_less_silica_eV": -1.367, "slab_gap_eV": 0.012, "highest_filled_state_shares": {"O": 0.85, "Si": 0.01, "Hf": 0.03, "Sn": 0.11}, "lowest_empty_state_shares": {"O": 0.68, "Si": 0.03, "Hf": 0.01, "Sn": 0.28}, "threshold_shift_V": 0.012, "largest_force_left_eV_per_angstrom": 0.289, "dopants": {"Sn": {"effective_coordination_number": 4.35, "oxygen_bond_angstrom": 2.027, "share_of_its_oxygens_on_Si": 0.88, "share_of_its_oxygens_on_Hf": 0.24}}, "Si_O_Si_bridges": 36, "oxygens_on_one_Si": 25, "O_O_bonds": 0}, "structure_from_the_learned_potentials": {"cell_angstrom": [10.5, 10.5, 28.0], "elements": "O O O O O O Si Si O Si Si O Si Si O O O Si O O O O O Si O Si O O O O O O Si O O Si Si Si O Si O O O O Si O O O Si O O Si Si Si O Si O O O Si O Si O O O Si O O O Si O O O Hf O Hf O O Hf O O O O O Hf Hf O O O O O O Hf O Hf O O O O Hf O O O O O O Hf Hf Hf Hf O O Hf O O O Hf Hf O O O Hf O O O Hf Hf Hf O Hf O O O Hf Hf O O Hf O O O O O Hf O O O Sn Sn O O O O Sn O Sn", "tags": "010010110101110000001111100001100101110110010101000011100010001111111111211221122212122212112112111122211112121122222122212122222121121112112111111111111111", "positions_angstrom": [[6.141, 8.973, 7.323], [7.691, 3.046, 10.757], [9.391, 1.949, 9.083], [10.166, 5.298, 6.277], [8.834, 7.133, 10.492], [6.963, 2.756, 8.436], [8.309, 3.168, 9.226], [0.403, 7.558, 13.986], [1.742, 6.793, 5.505], [4.854, 8.591, 10.227], [8.683, 5.002, 6.883], [9.144, 0.406, 11.177], [6.372, 2.372, 11.533], [1.447, 1.438, 15.991], [5.403, 3.307, 6.478], [3.148, 7.397, 7.682], [1.824, 9.548, 8.006], [3.17, 6.574, 6.277], [3.683, 3.306, 8.456], [4.172, 9.455, 9.073], [4.589, 9.257, 11.654], [6.654, 0.871, 12.082], [4.132, 3.177, 14.171], [3.8, 3.174, 10.08], [4.244, 7.092, 10.165], [0.199, 6.823, 6.028], [8.494, 9.266, 6.599], [4.538, 7.1, 5.549], [6.724, 8.22, 5.028], [0.228, 3.233, 12.453], [2.147, 4.597, 15.119], [7.877, 6.436, 6.662], [0.592, 8.653, 8.593], [2.468, 4.544, 12.58], [10.077, 9.801, 9.077], [9.061, 0.408, 9.589], [8.837, 4.319, 16.364], [5.744, 3.078, 14.389], [7.638, 0.006, 8.838], [7.314, 7.377, 10.902], [0.423, 0.536, 16.882], [3.407, 5.007, 6.529], [8.854, 4.558, 8.457], [1.124, 7.792, 9.82], [5.357, 8.448, 5.966], [6.311, 3.29, 12.865], [4.016, 9.436, 6.308], [0.746, 5.068, 10.642], [8.147, 7.855, 5.817], [7.968, 3.675, 6.198], [6.979, 1.038, 6.49], [7.304, 10.127, 7.311], [1.413, 3.901, 11.535], [5.126, 5.768, 9.945], [5.014, 9.666, 14.647], [4.506, 4.257, 7.445], [0.11, 7.644, 7.43], [5.345, 5.358, 8.358], [6.454, 8.391, 9.939], [3.329, 9.028, 7.757], [9.567, 7.525, 5.049], [6.842, 2.643, 6.826], [5.004, 2.224, 10.632], [7.128, 8.065, 12.345], [0.234, 5.986, 13.493], [8.066, 8.193, 15.106], [4.265, 4.615, 10.633], [1.765, 8.024, 14.707], [6.553, 5.932, 10.687], [3.278, 4.554, 13.978], [6.21, 4.223, 15.428], [2.305, 2.852, 10.64], [10.268, 3.548, 22.97], [5.095, 0.904, 18.839], [6.888, 10.338, 19.433], [10.266, 10.238, 21.445], [5.017, 9.12, 21.157], [6.537, 2.448, 19.329], [5.087, 7.721, 18.274], [5.016, 6.398, 20.958], [5.017, 3.868, 21.148], [6.764, 3.549, 22.968], [5.249, 5.74, 17.564], [8.516, 9.123, 21.152], [8.418, 1.937, 18.824], [6.766, 4.987, 21.438], [10.269, 6.354, 22.91], [10.264, 1.105, 22.922], [3.249, 4.354, 19.28], [1.515, 9.118, 21.153], [7.64, 9.648, 14.394], [3.479, 7.768, 19.303], [1.516, 7.646, 22.542], [3.19, 0.327, 19.315], [6.494, 10.479, 15.938], [8.517, 3.873, 21.156], [5.21, 9.848, 17.47], [10.037, 10.389, 19.314], [10.196, 5.099, 19.32], [6.052, 9.65, 12.903], [5.024, 1.147, 20.961], [8.516, 6.401, 20.955], [3.263, 8.794, 22.972], [6.881, 5.031, 19.403], [7.733, 8.713, 16.62], [7.076, 7.738, 18.914], [3.066, 9.075, 15.731], [1.516, 2.399, 22.546], [8.488, 6.164, 18.804], [5.016, 7.647, 22.545], [2.67, 0.499, 15.514], [7.971, 0.593, 17.367], [10.268, 4.985, 21.439], [3.267, 6.352, 22.914], [1.521, 6.395, 20.956], [10.265, 8.796, 22.969], [3.266, 10.232, 21.444], [1.534, 7.594, 18.776], [6.766, 6.355, 22.913], [6.767, 8.796, 22.97], [8.517, 1.153, 20.961], [5.173, 4.028, 18.698], [1.518, 3.866, 21.152], [0.006, 2.51, 19.007], [3.268, 3.546, 22.969], [3.267, 4.984, 21.439], [8.516, 7.651, 22.54], [5.018, 2.401, 22.543], [3.269, 1.104, 22.913], [8.402, 9.283, 18.465], [1.512, 1.146, 20.964], [4.468, 7.671, 16.331], [9.833, 7.795, 18.68], [6.767, 10.238, 21.446], [1.227, 0.917, 18.676], [10.488, 4.296, 16.597], [2.028, 8.958, 17.442], [8.517, 2.4, 22.547], [6.242, 1.664, 14.996], [1.964, 2.409, 17.286], [6.771, 1.106, 22.921], [9.623, 7.906, 14.928], [0.723, 2.158, 14.764], [1.237, 4.177, 18.223], [8.222, 3.276, 17.412], [1.748, 6.042, 17.752], [8.866, 4.02, 14.762], [9.264, 1.476, 12.886], [0.138, 6.851, 11.201], [7.016, 7.043, 14.755], [4.243, 5.848, 14.05], [4.71, 2.407, 17.663], [0.293, 8.286, 12.54], [0.347, 4.119, 14.434], [8.334, 5.779, 16.863], [5.511, 6.073, 15.538]]}, "structure_after_r2SCAN": {"cell_angstrom": [10.5, 10.5, 28.0], "elements": "O O O O O O Si Si O Si Si O Si Si O O O Si O O O O O Si O Si O O O O O O Si O O Si Si Si O Si O O O O Si O O O Si O O Si Si Si O Si O O O Si O Si O O O Si O O O Si O O O Hf O Hf O O Hf O O O O O Hf Hf O O O O O O Hf O Hf O O O O Hf O O O O O O Hf Hf Hf Hf O O Hf O O O Hf Hf O O O Hf O O O Hf Hf Hf O Hf O O O Hf Hf O O Hf O O O O O Hf O O O Sn Sn O O O O Sn O Sn", "tags": "010010110101110000001111100001100101110110010101000011100010001111111111211221122212122212112112111122211112121122222122212122222121121112112111111111111111", "positions_angstrom": [[6.141, 8.973, 7.323], [7.718, 3.023, 10.771], [9.391, 1.949, 9.083], [10.166, 5.298, 6.277], [8.846, 7.043, 10.418], [6.963, 2.756, 8.436], [8.308, 3.17, 9.215], [0.392, 7.193, 14.213], [1.742, 6.793, 5.505], [4.888, 8.574, 10.198], [8.683, 5.002, 6.883], [9.325, 0.405, 11.201], [6.394, 2.296, 11.496], [1.127, 0.89, 15.969], [5.403, 3.307, 6.478], [3.148, 7.397, 7.682], [1.824, 9.548, 8.006], [3.17, 6.574, 6.277], [3.683, 3.306, 8.456], [4.172, 9.455, 9.073], [4.689, 9.257, 11.637], [6.759, 0.797, 12.034], [4.209, 2.751, 14.402], [3.812, 3.152, 10.076], [4.249, 7.086, 10.18], [0.199, 6.823, 6.028], [8.494, 9.266, 6.599], [4.538, 7.1, 5.549], [6.724, 8.22, 5.028], [0.248, 3.021, 12.532], [2.096, 3.883, 15.414], [7.877, 6.436, 6.662], [0.592, 8.653, 8.593], [2.516, 4.184, 12.878], [10.077, 9.801, 9.077], [9.068, 0.414, 9.584], [8.235, 3.846, 16.138], [5.815, 2.718, 14.387], [7.638, 0.006, 8.838], [7.325, 7.313, 10.856], [0.192, -0.14, 16.818], [3.407, 5.007, 6.529], [8.854, 4.558, 8.457], [1.136, 7.803, 9.841], [5.357, 8.448, 5.966], [6.248, 3.136, 12.877], [4.016, 9.436, 6.308], [0.843, 4.991, 10.912], [8.147, 7.855, 5.817], [7.968, 3.675, 6.198], [6.979, 1.038, 6.49], [7.304, 10.127, 7.311], [1.497, 3.758, 11.713], [5.11, 5.748, 9.946], [4.954, 9.395, 14.62], [4.506, 4.257, 7.445], [0.11, 7.644, 7.43], [5.345, 5.358, 8.358], [6.479, 8.322, 9.885], [3.329, 9.028, 7.757], [9.567, 7.525, 5.049], [6.842, 2.643, 6.826], [5.038, 2.196, 10.596], [7.202, 8.041, 12.291], [0.255, 5.608, 13.974], [8.017, 7.946, 15.148], [4.234, 4.6, 10.648], [1.789, 7.734, 14.824], [6.539, 5.881, 10.703], [3.27, 4.084, 14.316], [6.432, 3.841, 15.426], [2.349, 2.794, 10.707], [9.795, 2.978, 22.954], [4.647, 0.427, 18.822], [6.222, 9.601, 19.408], [9.793, 9.668, 21.429], [4.544, 8.55, 21.142], [6.044, 1.944, 19.39], [4.741, 7.185, 18.383], [4.543, 5.828, 20.942], [4.544, 3.298, 21.132], [6.292, 2.979, 22.952], [4.86, 5.246, 17.6], [8.043, 8.553, 21.136], [7.986, 1.734, 18.939], [6.293, 4.417, 21.423], [9.796, 5.784, 22.894], [9.791, 0.535, 22.906], [2.751, 3.852, 19.26], [1.043, 8.548, 21.137], [7.632, 9.427, 14.486], [3.022, 7.303, 19.304], [1.043, 7.076, 22.526], [2.753, -0.152, 19.279], [6.362, 10.157, 16.024], [8.044, 3.303, 21.14], [4.782, 9.603, 17.278], [9.756, 9.733, 19.322], [9.712, 4.496, 19.314], [6.121, 9.573, 12.92], [4.551, 0.577, 20.945], [8.044, 5.83, 20.94], [2.79, 8.224, 22.956], [6.491, 4.455, 19.378], [7.54, 8.407, 16.668], [6.713, 7.154, 18.846], [3.156, 8.8, 15.759], [1.044, 1.829, 22.531], [8.082, 5.59, 18.762], [4.543, 7.077, 22.529], [2.45, 0.13, 15.475], [7.608, 0.216, 17.671], [9.796, 4.415, 21.423], [2.794, 5.782, 22.898], [1.048, 5.825, 20.94], [9.792, 8.225, 22.953], [2.793, 9.662, 21.428], [1.048, 7.151, 18.794], [6.293, 5.785, 22.897], [6.294, 8.226, 22.955], [8.045, 0.583, 20.945], [4.695, 3.54, 18.738], [1.045, 3.296, 21.136], [-0.408, 1.975, 19.014], [2.795, 2.976, 22.953], [2.794, 4.414, 21.423], [8.043, 7.08, 22.525], [4.545, 1.831, 22.527], [2.796, 0.534, 22.897], [7.994, 8.812, 18.627], [1.04, 0.576, 20.948], [4.546, 7.33, 16.403], [9.387, 7.229, 18.706], [6.294, 9.668, 21.43], [0.823, 0.39, 18.706], [9.971, 3.918, 16.591], [1.867, 8.485, 17.5], [8.044, 1.83, 22.532], [6.371, 1.299, 14.905], [1.469, 1.901, 17.267], [6.298, 0.536, 22.905], [9.591, 7.667, 15.093], [0.33, 1.651, 14.756], [0.788, 3.693, 18.226], [7.834, 2.849, 17.356], [1.224, 5.592, 17.795], [8.736, 3.452, 14.568], [9.309, 1.555, 12.851], [0.136, 6.788, 11.126], [6.972, 6.814, 14.673], [4.218, 5.369, 14.479], [4.308, 1.978, 17.643], [0.242, 7.845, 12.728], [0.25, 3.776, 14.696], [7.801, 5.35, 16.743], [5.69, 5.738, 15.722]]}, "run_times": ["melt and quench of 2 cells with the learned potential PET-MAD, 64 runs (156 atoms): 2,024 to 5,084 s each on 4 vCPUs (AMD EPYC, Intel Xeon).", "r²SCAN relaxation, 128 runs (156 atoms): 91 to 918 s each on 16 vCPUs (AMD EPYC, Intel Xeon).", "HSE06 single point, 4 runs (156 atoms): 401 to 711 s each on 16 vCPUs (AMD EPYC, Intel Xeon)."]}